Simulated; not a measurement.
{"formula": "(NH4)2Zn2P6O18·8H2O", "space_group": "P-1", "property": "band gap", "method": {"name": "HSE06, without phonons or spin–orbit coupling, but for the values that name the coupling", "program": "dft"}, "notes": ["Coordinates of k are in the reciprocal axes of the conventional cell."], "values": {"band_gap_eV": 6.99, "gap_type": "indirect", "valence_top_at": "zone-boundary point k = (0, 0.5, 0.5)", "conduction_bottom_at": "Γ", "least_direct_gap_eV": 7.05, "least_direct_gap_at": "Γ", "band_gap_with_spin_orbit_eV": 6.99}, "structure": {"cell": {"a": 7.231, "b": 8.606, "c": 10.27, "alpha": 71.25, "beta": 75.68, "gamma": 68.48}, "sites": [["N", "2i", 0.126, 0.2104, 0.5803], ["H", "2i", 0.0276, 0.7478, 0.3937], ["H", "2i", 0.1843, 0.3046, 0.5767], ["H", "2i", 0.1651, 0.1763, 0.4874], ["H", "2i", 0.1966, 0.6597, 0.0602], ["H", "2i", 0.1857, 0.1019, 0.6558], ["H", "2i", 0.2664, 0.5434, 0.3061], ["H", "2i", 0.3394, 0.8207, 0.8087], ["H", "2i", 0.3346, 0.771, 0.0427], ["H", "2i", 0.3785, 0.8436, 0.4375], ["H", "2i", 0.3817, 0.6809, 0.2619], ["H", "2i", 0.4291, 0.78, 0.5898], ["H", "2i", 0.4874, 0.1076, 0.2847], ["Zn", "1a", 0, 0, 0], ["Zn", "1h", 0.5, 0.5, 0.5], ["P", "2i", 0.0732, 0.5284, 0.7581], ["P", "2i", 0.137, 0.1137, 0.2245], ["P", "2i", 0.3031, 0.223, 0.9321], ["O", "2i", 0.0611, -0.0045, 0.1898], ["O", "2i", 0.0535, 0.7186, 0.7613], ["O", "2i", 0.1286, 0.4921, 0.2214], ["O", "2i", 0.1758, 0.4247, 0.8967], ["O", "2i", 0.2017, 0.1251, 0.8934], ["O", "2i", 0.2408, 0.0535, 0.349], ["O", "2i", 0.2202, 0.4852, 0.6343], ["O", "2i", 0.2342, 0.76, -0.0017], ["O", "2i", 0.287, 0.1871, 0.0963], ["O", "2i", 0.3209, 0.6069, 0.3435], ["O", "2i", 0.3898, 0.8718, 0.7133], ["O", "2i", 0.4623, 0.7464, 0.5005], ["O", "2i", 0.4815, 0.7993, 0.1256]], "relaxed_in": "r²SCAN+rVV10", "starting_structure": "a measured one from the Crystallography Open Database"}, "ground_state": {"method": "r²SCAN+rVV10", "program": "dft", "energy_above_hull_meV_per_atom": 23, "band_gap_eV": 5.55, "magnetic_order": "none"}, "notes_on_the_results": {"notes": ["Spin–orbit coupling doesn't change the gap in r²SCAN on this structure, and so is taken not to change HSE06's."], "on_the_method": {"known_error": "In our tests on 19 crystals other than halides to which it gave over 6 eV, HSE06 missed the measured gap, mostly an edge of absorption, by 0.65 eV on average, and was usually too narrow."}}, "run_times": {"this_property": ["HSE06 single point with band energies (60 atoms, 12 k-points, bands at 6 k-points): 25 s on 16 vCPUs (AMD EPYC).", "r²SCAN single point, 2 runs (60 atoms): 8 s (18 k-points) and 23 s (75 k-points) on 16 vCPUs (AMD EPYC).", "r²SCAN single point with band energies, 3 runs (60 atoms, 18 k-points): from 13 s (bands at 15 k-points) to 62 s (bands at 93 k-points) on 16 vCPUs, summing to 92 s.", "r²SCAN+SOC single point with band energies (60 atoms, 18 k-points, with a search for the band edges over many further k-points): 35 s on 16 vCPUs (AMD EPYC).", "Together these used 49 vCPU-minutes.", "Of these, the runs added for a study of the band edges with spin–orbit coupling (methods run: r²SCAN, r²SCAN+SOC) used 42 vCPU-minutes.", "A calculation may also rest on runs that weren't added for it."]}}